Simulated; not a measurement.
{"formula": "La6MnGe2S14", "space_group": "P3", "property": "phonon spectrum", "method": {"name": "harmonic phonons by finite displacements in r²SCAN", "program": "The DFT code for the forces and phonopy 4.13 for the interpolation, with our own scripts for the force constants and sums", "known_error": "In our tests of r²SCAN on magnetic insulators, mostly with a U, the highest optical frequency at Γ, without any longitudinal shift, was typically 1% from the measured one and at worst 35% (17 crystals), and the entropy, which lacks the spins' part, up to 22% too low (4)."}, "notes": ["The force constants are from frozen waves at 8 distinct wavevectors, on a superlattice that is at least 11 Å across.", "Its magnetic state has less symmetry than its space group, as has any distortion that comes with it, which can split modes, and where it makes two kinds of one named point, the softer is listed.", "The LO–TO splitting is from Born charges and ε∞ found by perturbation theory with PBEsol+U, on the crystal as relaxed in PBEsol+U, with a U of 3.9 eV on Mn, so the longitudinal modes and the highest frequency are less sure than the rest.", "The optical frequencies at Γ are without the shift of the longitudinal modes.", "The sums over the modes are given whether or not the crystal survives to each temperature, and leave out anharmonicity, thermal expansion and the spins' part.", "An instability between the calculated wavevectors could be missed, as could a weak one to a uniform strain.", "The Debye temperature is that of a Debye spectrum with the same mean frequency, and can lie far from the usual one, which rests on the sound waves.", "The dispersion's lines are in the reciprocal axes of the conventional cell, and run from Γ up to the wave that doubles the primitive cell. A point with * is interpolated, which is least sure for the lowest branches, and can make a real mode imaginary. At ζ = 0 the longitudinal modes have their shift for that direction. The moments make some equivalent directions unlike. Each line is only one of those, and its indices don't say which.", "The remaining notes are on the crystal's structure and ground state.", "r²SCAN can choose the wrong magnetic order, or give one to a crystal that really has none."], "caution": "The crystal's structure or ground state is in some doubt; see the notes after the results.", "values": {"has_imaginary_modes": false, "highest_frequency_cm-1": 434, "optical_frequencies_at_gamma_cm-1": [53, 73, 73, 79, 79, 80, 86, 86, 86, 99, 99, 101, 106, 106, 115, 115, 119, 121, 121, 131, 143, 143, 144, 149, 154, 154, 158, 164, 164, 171, 171, 174, 174, 183, 183, 189, 194, 196, 205, 205, 207, 207, 207, 218, 218, 227, 246, 247, 249, 249, 257, 258, 258, 269, 284, 284, 295, 295, 363, 364, 370, 370, 384, 384, 423, 426], "highest_longitudinal_frequency_at_gamma_cm-1": 434, "frequencies_at_zone_boundary_cm-1": {"M": [42, 43, 49, 52, 68, 73, 73, 78, 82, 87, 88, 89, 93, 96, 96, 102, 105, 109, 113, 119, 120, 125, 131, 137, 145, 147, 148, 154, 156, 164, 166, 168, 172, 174, 175, 177, 179, 181, 190, 193, 197, 206, 206, 207, 208, 212, 220, 226, 227, 243, 245, 249, 254, 258, 260, 271, 283, 289, 291, 293, 304, 363, 364, 370, 382, 386, 388, 423, 426], "L": [62, 64, 66, 70, 71, 73, 77, 77, 82, 85, 86, 89, 95, 96, 99, 109, 114, 115, 117, 120, 122, 128, 136, 137, 139, 149, 153, 154, 156, 159, 162, 165, 169, 175, 179, 179, 182, 186, 188, 193, 195, 203, 206, 212, 214, 216, 217, 230, 232, 241, 246, 248, 251, 257, 262, 272, 278, 288, 288, 297, 297, 364, 365, 375, 375, 378, 379, 428, 431], "A": [63, 63, 67, 67, 74, 74, 80, 80, 80, 82, 85, 92, 97, 97, 102, 102, 102, 117, 117, 122, 125, 125, 125, 136, 136, 154, 154, 154, 163, 163, 163, 166, 166, 178, 178, 178, 185, 186, 186, 191, 192, 200, 200, 216, 216, 218, 218, 222, 237, 249, 249, 249, 258, 263, 263, 266, 269, 285, 285, 297, 297, 364, 366, 374, 374, 378, 378, 429, 432]}, "dispersion_cm-1": {"(ζ, 0, 0)": {"ζ = 0": [0, 0, 0, 53, 73, 73, 79, 79, 80, 86, 86, 86, 99, 100, 101, 106, 106, 115, 118, 119, 121, 121, 131, 143, 144, 148, 149, 154, 155, 158, 164, 165, 171, 171, 174, 180, 183, 189, 189, 194, 196, 205, 206, 207, 207, 208, 218, 226, 227, 246, 247, 249, 257, 258, 258, 269, 282, 284, 284, 295, 305, 363, 364, 370, 383, 384, 386, 423, 426], "ζ = 1/4*": [24, 27, 43, 54, 68, 71, 74, 77, 80, 85, 88, 90, 98, 99, 100, 104, 105, 113, 116, 118, 121, 123, 130, 140, 144, 147, 150, 153, 156, 161, 165, 166, 172, 172, 175, 178, 181, 187, 190, 193, 197, 205, 206, 207, 208, 210, 219, 226, 227, 244, 246, 250, 255, 258, 259, 269, 283, 286, 287, 294, 304, 363, 364, 370, 382, 385, 387, 423, 426], "ζ = 1/2": [42, 43, 49, 52, 68, 73, 73, 78, 82, 87, 88, 89, 93, 96, 96, 102, 105, 109, 113, 119, 120, 125, 131, 137, 145, 147, 148, 154, 156, 164, 166, 168, 172, 174, 175, 177, 179, 181, 190, 193, 197, 206, 206, 207, 208, 212, 220, 226, 227, 243, 245, 249, 254, 258, 260, 271, 283, 289, 291, 293, 304, 363, 364, 370, 382, 386, 388, 423, 426]}, "(ζ, ζ, 0)": {"ζ = 0": [0, 0, 0, 53, 73, 73, 79, 79, 80, 86, 86, 86, 99, 100, 101, 106, 106, 115, 118, 119, 121, 121, 131, 143, 144, 148, 149, 154, 155, 158, 164, 165, 171, 171, 174, 180, 183, 189, 189, 194, 196, 205, 206, 207, 207, 208, 218, 226, 227, 246, 247, 249, 257, 258, 258, 269, 282, 284, 284, 295, 305, 363, 364, 370, 383, 384, 386, 423, 426], "ζ = 1/3*": [44, 53, 54, 55, 60, 61, 75, 82, 83, 87, 88, 89, 95, 97, 98, 99, 106, 107, 110, 119, 120, 124, 132, 135, 146, 147, 149, 151, 160, 163, 167, 169, 169, 176, 176, 176, 182, 183, 183, 195, 196, 206, 206, 207, 208, 212, 223, 223, 227, 243, 246, 246, 255, 257, 259, 270, 288, 289, 289, 297, 298, 363, 364, 370, 384, 386, 387, 423, 426], "ζ = 1/2": [42, 43, 49, 52, 68, 73, 73, 78, 82, 87, 88, 89, 93, 96, 96, 102, 105, 109, 113, 119, 120, 125, 131, 137, 145, 147, 148, 154, 156, 164, 166, 168, 172, 174, 175, 177, 179, 181, 190, 193, 197, 206, 206, 207, 208, 212, 220, 226, 227, 243, 245, 249, 254, 258, 260, 271, 283, 289, 291, 293, 304, 363, 364, 370, 382, 386, 388, 423, 426]}, "(0, 0, ζ)": {"ζ = 0": [0, 0, 0, 55, 73, 73, 79, 79, 80, 86, 86, 86, 99, 99, 101, 106, 106, 115, 115, 119, 121, 121, 135, 143, 143, 144, 154, 154, 157, 164, 164, 171, 171, 174, 174, 183, 183, 189, 190, 194, 201, 205, 205, 207, 207, 208, 218, 218, 234, 247, 249, 249, 252, 258, 258, 269, 276, 284, 284, 295, 295, 363, 364, 370, 370, 384, 384, 425, 434], "ζ = 1/4*": [39, 40, 63, 64, 69, 71, 77, 78, 82, 83, 86, 88, 99, 99, 99, 103, 103, 115, 121, 123, 124, 126, 136, 138, 141, 147, 153, 154, 156, 161, 165, 167, 171, 173, 179, 182, 182, 184, 188, 192, 196, 205, 207, 210, 210, 213, 216, 220, 238, 246, 246, 252, 255, 256, 264, 268, 272, 281, 291, 293, 296, 363, 366, 371, 372, 381, 382, 427, 433], "ζ = 1/2": [63, 63, 67, 67, 74, 74, 80, 80, 80, 82, 85, 92, 97, 97, 102, 102, 102, 117, 117, 122, 125, 125, 125, 136, 136, 154, 154, 154, 163, 163, 163, 166, 166, 178, 178, 178, 185, 186, 186, 191, 192, 200, 200, 216, 216, 218, 218, 222, 237, 249, 249, 249, 258, 263, 263, 266, 269, 285, 285, 297, 297, 364, 366, 374, 374, 378, 378, 429, 432]}}, "density_of_states": {"bin_width_cm-1": 25, "percent_of_modes": [0, 2, 7, 12, 10, 7, 12, 10, 10, 6, 6, 7, 0, 0, 5, 4, 0, 3]}, "mean_frequency_cm-1": 191, "mean_frequency_by_element_cm-1": {"La": 108, "Mn": 134, "Ge": 213, "S": 227}, "debye_temperature_of_the_mean_frequency_K": 366, "widest_gap_cm-1": 58, "branch_groups": [{"branches": 61, "range_cm-1": [0, 305], "kinetic_energy_percent": {"S": 59, "La": 29}}, {"branches": 6, "range_cm-1": [363, 389], "kinetic_energy_percent": {"S": 78, "Ge": 21}}, {"branches": 2, "range_cm-1": [423, 434], "kinetic_energy_percent": {"S": 70, "Ge": 30}}], "zero_point_energy_meV_per_atom": 35.5, "vibrational_free_energy_meV_per_atom": {"50 K": 35, "100 K": 32, "200 K": 14, "298 K": -14, "600 K": -141, "1000 K": -370}, "vibrational_entropy_J_per_K_mol_atoms": {"50 K": 3.2, "100 K": 10.3, "200 K": 22.8, "298 K": 31.6, "600 K": 48.2, "1000 K": 60.8}, "isochoric_heat_capacity_J_per_K_mol_atoms": {"50 K": 6.5, "100 K": 14.4, "200 K": 20.9, "298 K": 22.9, "600 K": 24.4, "1000 K": 24.7}, "isochoric_specific_heat_at_298_K_J_per_g_K": 0.356, "mean_on_site_force_constant_N_per_m": {"La": 114, "Mn": 66, "Ge": 267, "S": 111}, "rms_displacement_along_one_axis_at_298_K_Å": {"La": 0.088, "Mn": 0.109, "Ge": 0.086, "S": 0.095}, "rms_displacement_along_one_axis_at_0_K_Å": {"La": 0.037, "Mn": 0.051, "Ge": 0.04, "S": 0.053}, "rms_displacement_by_axis_at_298_K_Å": {"La": {"c": 0.092, "perpendicular to c": 0.086}, "Mn": {"c": 0.129, "perpendicular to c": 0.097}, "Ge": {"c": 0.076, "perpendicular to c": 0.09}, "S": {"c": 0.094, "perpendicular to c": 0.095}}}, "structure": {"cell": {"a": 10.392, "c": 5.843}, "sites": [["La", "3d", 0.1245, 0.3567, 0], ["La", "3d", 0.3563, 0.2307, 0.5061], ["Mn", "1a", 0, 0, 0.2395], ["Ge", "1b", "1/3", "2/3", 0.5827], ["Ge", "1c", "2/3", "1/3", 0.0909], ["S", "1b", "1/3", "2/3", 0.2103], ["S", "1c", "2/3", "1/3", 0.7178], ["S", "3d", 0.0864, 0.2436, 0.4753], ["S", "3d", 0.1089, 0.5883, 0.732], ["S", "3d", 0.2435, 0.1595, 0], ["S", "3d", 0.5216, 0.1084, 0.2381]], "relaxed_in": "r²SCAN", "starting_structure": "a guess, made by putting other elements into another crystal's structure, and relaxing or resizing it with learned potentials"}, "ground_state": {"method": "r²SCAN", "program": "dft", "energy_above_hull_meV_per_atom": 0, "magnetic_order": "antiferromagnetic"}, "notes_on_the_results": {"notes": ["The zone's boundary is listed only where a wave doubles the cell. The softest mode there has 71% of its kinetic energy on La and 21% on S, and moves the atoms mostly perpendicular to c. La moves furthest.", "The forces are those of its calculated antiferromagnetic order at 0 K.", "The remaining notes are on the crystal's structure and ground state.", "Without a U, the gap in r²SCAN of a compound with moments on an open d shell can be several times too narrow."]}, "run_times": {"this_property": ["r²SCAN single point, 622 runs (spin-polarised): from 70 s (46 atoms, 32 k-points) to 6.8 min (92 atoms, 16 k-points) on 16 vCPUs (AMD EPYC), summing to 36 h.", "PBEsol+U single point, 2 runs (46 atoms, spin-polarised): 32 s (12 k-points) and 68 s (48 k-points) on 16 vCPUs (AMD EPYC).", "PBEsol+U relaxation (46 atoms, 12 k-points, spin-polarised, 6 steps): 53 s on 16 vCPUs (AMD EPYC).", "PBEsol+U single point with band energies, 3 runs (46 atoms, 48 k-points, spin-polarised): from 2.8 min (bands at 30 k-points) to 3.5 min (bands at 61 k-points) on 16 vCPUs (AMD EPYC), summing to 9.1 min.", "PBEsol+U DFPT permittivity and Born charges with their ground state (46 atoms, 3×3×3 k-mesh, further k-points of its own for the field's response, spin-polarised): 6.8 min on 16 vCPUs (AMD EPYC).", "phonopy, phonon spectrum and thermal properties from given force constants (23 atoms): 8 s on 4 vCPUs (AMD EPYC).", "phonopy, phonon density of states from given force constants (23 atoms): 4 s on 4 vCPUs (AMD EPYC).", "phonopy, phonon dispersion from given force constants (23 atoms): 2 s on 4 vCPUs (AMD EPYC).", "Together these used 575 vCPU-hours."]}}